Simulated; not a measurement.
{"formula": "Rb3KVCl6", "space_group": "R-3c", "property": "altermagnetism and spin splitting", "method": {"name": "r²SCAN+U+rVV10 (U = 1 eV on V)", "program": "dft", "known_error": "Its classing of a given order agreed with a second analysis for all 137 antiferromagnets in our tests, and r²SCAN overstated the largest splitting by 40% in the one metal that we set against photoemission (Yang et al., arXiv:2405.12575)."}, "notes": ["These values belong to the calculated collinear order, which may well not be the real one, and another order would have others.", "The splittings leave out spin–orbit coupling, and are between each band and the same band of the other spin at its k-point. A mean splitting is over a mesh of 251 k-points that is skewed to keep off the planes where symmetry allows no splitting. Bands are paired in order of energy, which understates a splitting where they cross.", "The remaining notes are on the crystal's structure and ground state.", "In our tests on five chlorides and bromides, the gap in r²SCAN with a U was up to 1.5 eV too narrow.", "r²SCAN+U+rVV10 can choose the wrong magnetic order, or give one to a crystal that really has none."], "caution": "Some of these results are doubtful; see the notes after them.", "structure": {"cell": {"a": 12.23, "c": 14.894}, "sites": [["Rb", "18e", 0.3709, 0, 0.25], ["K", "6a", 0, 0, 0.25], ["V", "6b", 0, 0, 0], ["Cl", "36f", 0.0241, 0.1789, 0.4006]], "relaxed_in": "r²SCAN+U+rVV10 (U = 1 eV on V)", "starting_structure": "a guess, made by putting other elements into another crystal's structure, and relaxing or resizing it with learned potentials"}, "values": {"is_altermagnet": true, "largest_spin_moment_within_a_sphere_μB": 2.52, "wave_type": "g", "mean_splitting_in_the_top_1_eV_of_filled_states_eV": 0.0, "mean_splitting_in_the_bottom_1_eV_of_empty_states_eV": 0.01, "largest_splitting_in_those_filled_states_eV": 0.002, "is_clearly_below_other_sorts_of_order": false, "best_other_order_less_best_altermagnet_meV_per_magnetic_atom": 0.1}, "ground_state": {"method": "r²SCAN+U+rVV10", "program": "dft", "energy_above_hull_meV_per_atom": 0, "magnetic_order": "antiferromagnetic", "kind_of_order_is_decided_in_this_method": false}, "notes_on_the_results": {"notes": ["In the calculated order, spins are opposed in all of the V–V pairs at 7.45 Å and in all at 7.48 Å. The real crystal's pattern can be another.", "It is an altermagnet, of g-wave type. No translation or inversion takes one spin's atoms to the other's, but a twofold rotation does. So the two spins' bands are split, with a sign that changes across four surfaces through Γ. Of the orders that were searched, the best that isn't an altermagnet lies within 0.5 meV per V of it, which is too close to rank. That compares the best order of each sort on the structure and k-points of the search's rougher runs, and so leaves out what each gains by relaxing. An order that alternates from cell to cell is no altermagnet. For each of the 3 distinct ways to double the cell, the one that is most like this order was also run, with no atom moved from this order's own relaxed structure. The lowest of those, which alternates across the (110) planes, lies within 0.5 meV per V of it, which is too close to rank. The energy that is given for the best other order counts the lowest of the doubled cells too.", "The remaining notes are on the crystal's structure and ground state.", "The magnetic order is undecided, since the lowest states are too close to rank with confidence. The spins lie 7.4 Å or more apart and hardly couple, so they would be paramagnetic at all but the lowest temperatures.", "The gap depends on the order: in r²SCAN+U+rVV10 and on the same k-points, another state, with a net moment of 3.0 μB per formula unit, has a gap that is 0.07 eV narrower."]}, "run_times": {"this_property": ["r²SCAN+U+rVV10 single point with band energies (22 atoms, 54 k-points, bands at 125 k-points, spin-polarised): 96 s on 16 vCPUs (Intel Xeon).", "r²SCAN+U+rVV10 single point, 4 runs (spin-polarised): from 17 s (22 atoms, 32 k-points) to 36 s (44 atoms, 16 k-points) on 16 vCPUs (Intel Xeon), summing to 1.8 min.", "Together these used 55 vCPU-minutes."]}}